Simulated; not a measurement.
{"formula": "Sr3GeSe4", "space_group": "Pmm2", "property": "refractive index and optical absorption", "method": {"name": "r²SCAN+rVV10 by independent particles, moved to HSE06's gap, without excitons, local fields, phonons or spin–orbit coupling", "program": "dft", "known_error": "In our tests on 54 crystals with direct gaps over 1.2 eV, it missed the refractive index measured below the gap by 3% on average, while Abbe numbers were about a quarter too high, and absorption near the edge was often only half the measured."}, "notes": ["The onsets share the error of HSE06's gap. In our tests on 150 semiconductors to which it gave 1 to 4 eV, HSE06 missed the measured gap by 0.3 eV on average, and was up to about 1 eV too narrow in ionic ones.", "Coordinates of k are in the reciprocal axes of the conventional cell.", "The remaining notes are on the crystal's structure and ground state.", "The gap in r²SCAN+rVV10 is typically 20 to 30% too narrow, by our tests."], "caution": "Some of these results are doubtful; see the notes after them.", "structure": {"cell": {"a": 4.287, "b": 12.236, "c": 4.424}, "sites": [["Sr", "1a", 0, 0, 0], ["Sr", "2h", 0.5, 0.2553, 0.4967], ["Ge", "1b", 0, 0.5, 0.0299], ["Se", "1c", 0.5, 0, 0.4996], ["Se", "1d", 0.5, 0.5, 0.3894], ["Se", "2g", 0, 0.2581, 0.9977]], "relaxed_in": "r²SCAN+rVV10", "starting_structure": "a calculated one from the Open Quantum Materials Database"}, "values": {"refractive_index_at_long_wavelengths": 2.59, "electronic_permittivity": 6.74, "refractive_index_at_589_nm": 2.78, "refractive_index_at_589_nm_by_polarisation": {"along a": 3.02, "along b": 2.78, "along c": 2.53}, "birefringence_at_long_wavelengths": 0.247, "birefringence_at_589_nm": 0.494, "abbe_number": null, "onset_of_direct_absorption_at_1_per_μm_eV": 1.75, "onset_above_band_gap_eV": 0.04, "onset_of_direct_absorption_at_10_per_μm_eV": 2.9, "direct_absorption_at_589_nm_per_μm": 7.8, "efficiency_of_an_ideal_solar_cell_0.5_μm_thick_by_direct_absorption_percent": 27.4}, "ground_state": {"method": "r²SCAN+rVV10", "program": "dft", "energy_above_hull_meV_per_atom": 69, "magnetic_order": "none"}, "notes_on_the_results": {"notes": ["Every transition is moved up by 0.31 eV, which makes the least direct gap 1.75 eV, as in HSE06. The band gap in HSE06 is 1.71 eV, and without phonons nothing is absorbed between the two.", "The transition across r²SCAN+rVV10's least direct gap, at a point near k = (0.06, 0, 0.5), is allowed: its Kane energy 2|p|²/m is 2.73 eV, as a mean over polarisations (5.2 along a, 0.00 along b and 2.9 along c).", "Some polarisation reaches 1 per μm at 1.75 eV, and at 3.21 eV all of them do, a spread of 1.46 eV. By axis, it is first reached at 1.75 eV along a, 3.21 eV along b and 1.75 eV along c.", "Up to 9 eV, the mean ε₂, smoothed by 0.1 eV, has peaks of 2.5 at 1.9 eV, 8.9 at 3.9 eV, 11 at 4.6 eV and 6.1 at 7.6 eV.", "Light of 589 nm lies above the direct gap, so the index there is the real part of a complex one, which we haven't tested and which can change fast with the wavelength. The mean index doesn't rise from 656 nm to 486, where it is 2.84 and 2.80, so it has no Abbe number.", "The mean indices, the absorption, its onsets and the efficiency are from n and k averaged over the three principal polarisations, whose permittivities are the eigenvalues of the complex tensor. The electronic permittivity is the mean of those eigenvalues in the static limit, and so needn't be the mean index squared. At 589 nm the three polarisations have indices of 2.53, 2.78 and 3.02, and coefficients 4πk/λ of 5.9, under 0.01 and 18 per μm. Where the polarisations differ much, a real film or powder can be far from their mean, depending on its grains' size and orientation.", "Sunlight (AM1.5G) offers 22.2 mA/cm² above the band gap of 1.71 eV, of which a film 500 nm thick on a mirror, with no reflection at its front, absorbs 21.1. With only the radiative loss of a perfect absorber with that gap, a film's efficiency would be 27.4%.", "Spin–orbit coupling, which is left out, narrows the band gap by 0.10 eV, and may move the onsets by as much.", "The remaining notes are on the crystal's structure and ground state.", "The crystal's relaxation began in space group Pm with 8 atoms in the primitive cell, and ended within 0.03 Å of the higher symmetry of space group Pmm2.", "Another structure of this formula, one from Alexandria in space group Pmn2_1, lies 19 meV per atom below the crystal."]}, "run_times": {"this_property": ["HSE06 single point with band energies (8 atoms, 60 k-points, bands at 7 k-points): 29 s on 16 vCPUs (AMD EPYC).", "r²SCAN+rVV10 single point with independent-particle optics (8 atoms, 80 k-points, 40-point k-mesh for the optics, 111 bands, k·p interpolation between the k-points): 60 s on 4 vCPUs (AMD EPYC).", "r²SCAN+rVV10 single point with independent-particle optics (8 atoms, 80 k-points, 1 k-point for the optics, 29 empty bands): 35 s on 4 vCPUs (AMD EPYC).", "Together these used 14 vCPU-minutes."]}}